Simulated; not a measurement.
{"formula": "LaCuO2", "space_group": "R-3m", "property": "the optical frequencies, with the atoms that move in each", "method": {"name": "lattice dynamics at Γ, starting from the crystal as relaxed in r²SCAN+D4", "program": "our DFT code", "run_in": "r²SCAN+D4", "as_run": ["Our DFT code calculated the vibrations at Γ from displacements in r²SCAN+D4, for the relaxed crystal."], "in_general": "The harmonic frequencies at the zone centre of the primitive cell are calculated in the ground state's own method and magnetic order, for a metal or an insulator. They leave out the longitudinal shift, anharmonicity and the rest of the zone, so they can't show that a crystal is stable. Against 15 or more crystals' measurements, r²SCAN's and HSE06's highest frequency was typically 2 or 3% off, more if soft. Our DFT code gives the force constants, or VASP the forces on displaced atoms, from which our own scripts take them. The scripts impose the crystal's symmetry and the acoustic sum rule, and find the modes."}, "notes": ["Our DFT code calculated the vibrations at Γ from displacements in r²SCAN+D4, for the relaxed crystal."], "values": {"lowest_optical_vibration_at_Γ_in_cm⁻¹": 115, "highest_vibration_at_Γ_without_the_longitudinal_shift_in_cm⁻¹": 656}, "structure": {"cell": {"a": 3.841, "c": 16.867}, "sites": [["La", "3a", 0, 0, 0], ["Cu", "3b", 0, 0, 0.5], ["O", "6c", 0, 0, 0.3938]], "relaxed_in": "r²SCAN+D4", "starting_structure": "a measured one from the Crystallography Open Database"}, "notes_on_the_results": {"notes": ["Optical vibrations at Γ in cm⁻¹, each with the element that has the largest share of its kinetic energy: 115 (×2, 68% Cu), 196 (42% Cu), 285 (×2, 86% O), 305 (×2, 100% O), 623 (70% O), 656 (100% O). In a polar crystal these are the transverse frequencies.", "Each element's frequency in cm⁻¹, if one of its atoms moved in every primitive cell, all in step, with the other atoms held, as a root mean square over sites and directions: La 114, Cu 231 and O 415. That leaves out the forces between an atom and its own copies, the nearest 3.8 Å away, so an atom that moved alone could be far faster. The root mean square of all the frequencies at Γ, with the three acoustic ones as zero, is 320 cm⁻¹."]}, "run_times": {"this_calculation": ["Our DFT code, r²SCAN+D4 finite-difference Γ-point phonons with their ground state (4 atoms, 196 k-points): 59 s on 4 vCPUs (AMD EPYC)."]}}